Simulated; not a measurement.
{"formula": "ScPt", "space_group": "Pm-3m", "property": "relaxed structure and ground state", "method": {"name": "BLYP", "program": "dft", "in_general": "The crystal is relaxed with density functional theory in a plane-wave PAW code, using BLYP, a GGA functional, with spin. DFT starts from a learned potential's guess (PET-MAD or PET-OMat) where that lies near the starting structure, and from the starting structure too where the guess goes far. A few collinear magnetic orders are tried wherever a moment survives, and the relaxation keeps the starting symmetry unless such an order lowers it. All this is at 0 K, for perfectly ordered crystals, without zero-point energy, spin–orbit coupling, a Hubbard U or long-range dispersion forces."}, "values": {"volume_Å3_per_atom": 18.78, "density_g_per_cm3": 10.61, "formation_energy_eV_per_atom": -1.349, "band_gap_eV": 0.0, "magnetic_order": "none"}, "structure": {"cell": {"a": 3.349}, "sites": [["Sc", "1a", 0, 0, 0], ["Pt", "1b", 0.5, 0.5, 0.5]], "relaxed_in": "BLYP", "starting_structure": "a measured one from the Crystallography Open Database", "before_relaxation": {"space_group": "Pm-3m", "cell": {"a": 3.268}, "sites": [["Sc", "1a", 0, 0, 0], ["Pt", "1b", 0.5, 0.5, 0.5]]}}, "measured": ["Measured at an unlisted temperature: a = 3.268 Å (Physical Review, Section A 137, 119, 1965; COD 1523662). The relaxed volume is 7.6% larger."], "notes_on_the_results": {"notes": ["Relaxed ScPt: space group Pm-3m, 2 atoms in the primitive cell, 18.78 Å³ per atom, 10.61 g/cm³", "Neighbours: Sc has 8 Pt at 2.90 Å and 6 Sc at 3.35 Å. Pt has 8 Sc at 2.90 Å and 6 Pt at 3.35 Å.", "Formation energy: −1.349 eV per atom, from hcp Sc (space group P6_3/mmc) and fcc Pt (space group Fm-3m).", "Magnetism: no moments. No lower state came from starting with parallel spins.", "Band gap (BLYP): none, so it is a metal. The density of states at the Fermi level, averaged over about 0.1 eV, is 0.65 per eV per atom."]}, "run_times": {"this_calculation": ["BLYP single point, 4 runs (2 atoms): from 4 s (1,458 k-points, light settings) to 5 s (1,458 k-points, spin-polarised, light settings) on 4 vCPUs (Intel Xeon), summing to 18 s.", "BLYP relaxation, 2 runs (2 atoms): 7 s (2,916 k-points, 5 steps) and 8 s (5,488 k-points, 4 steps) on 4 vCPUs (Intel Xeon).", "BLYP single point with band energies (2 atoms, 1,372 k-points, bands at 204 k-points): 5 s on 4 vCPUs (Intel Xeon).", "Together these used 2.5 vCPU-minutes."]}}